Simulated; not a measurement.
{"formula": "Sc4As3S", "space_group": "Cmmm", "property": "shifts of the vibrations at Γ with pressure", "method": {"name": "harmonic modes at Γ, from force constants by perturbation theory in r²SCAN, in cells with 2% less and more volume, with the shape and atoms relaxed", "program": "The DFT code, with our own scripts for the modes and their slopes", "known_error": "In our only test on a metal, Sb, the slope was nearly twice the measured one, while in 14 insulators without moments, half of 62 measured slopes, all under 10 cm⁻¹ per GPa, were met within 0.4."}, "notes": ["A Grüneisen parameter is −d ln ν/d ln V, and a slope is that times the frequency over the bulk modulus, both at zero pressure and 0 K.", "In our tests, two codes' Grüneisen parameters differed by up to 0.15 for lines above 170 cm⁻¹, and mostly by up to 0.4 for those from 90 to 150, and none under 90 was compared. For a line near 90 cm⁻¹ that pressure softens fast, they were −5.9 and −4.4.", "In our tests on 20 non-magnetic metals in r²SCAN, 1.5 times the k-points along each axis changed the highest line's Grüneisen parameter by 3% or less in 18, and by 10 and 14% in the other two.", "The k-points can move a metal's low modes far: in our tests a denser mesh raised one by half in one metal, and made a large imaginary one real in another."], "caution": "Some of these results are doubtful; see the notes after them.", "values": {"highest_mode_slope_cm-1_per_GPa": 3.8, "highest_mode_gruneisen_parameter": 1.26, "least_gruneisen_parameter_of_modes_from_50_cm-1": 0.6, "modes": [{"frequency_cm-1": 117, "symmetry": "B1u", "allowed_in": "infrared", "gruneisen_parameter": 0.6, "slope_cm-1_per_GPa": 0.8, "kinetic_energy_and_motion": "As 55%, Sc 42%"}, {"frequency_cm-1": 117, "symmetry": "B3u", "allowed_in": "infrared", "gruneisen_parameter": 0.6, "slope_cm-1_per_GPa": 0.7, "kinetic_energy_and_motion": "As 54%, Sc 43%"}, {"frequency_cm-1": 140, "symmetry": "B2u", "allowed_in": "infrared", "gruneisen_parameter": 0.6, "slope_cm-1_per_GPa": 0.8, "kinetic_energy_and_motion": "As 53%, Sc 46%"}, {"frequency_cm-1": 173, "symmetry": "B2g", "allowed_in": "Raman", "gruneisen_parameter": 2.19, "slope_cm-1_per_GPa": 4.0, "kinetic_energy_and_motion": "Sc 100%"}, {"frequency_cm-1": 174, "symmetry": "Ag", "allowed_in": "Raman", "gruneisen_parameter": 2.18, "slope_cm-1_per_GPa": 4.0, "kinetic_energy_and_motion": "Sc 100%"}, {"frequency_cm-1": 178, "symmetry": "Au", "allowed_in": "neither Raman nor infrared", "gruneisen_parameter": 1.53, "slope_cm-1_per_GPa": 2.9, "kinetic_energy_and_motion": "As 100%"}, {"frequency_cm-1": 184, "symmetry": "B3u", "allowed_in": "infrared", "gruneisen_parameter": 1.53, "slope_cm-1_per_GPa": 3.0, "kinetic_energy_and_motion": "As 91%"}, {"frequency_cm-1": 193, "symmetry": "B2u", "allowed_in": "infrared", "gruneisen_parameter": 1.42, "slope_cm-1_per_GPa": 2.9, "kinetic_energy_and_motion": "As 82%"}, {"frequency_cm-1": 196, "symmetry": "B3g", "allowed_in": "Raman", "gruneisen_parameter": 2.13, "slope_cm-1_per_GPa": 4.4, "kinetic_energy_and_motion": "Sc 100%; stretches Sc–As"}, {"frequency_cm-1": 199, "symmetry": "B1g", "allowed_in": "Raman", "gruneisen_parameter": 2.13, "slope_cm-1_per_GPa": 4.5, "kinetic_energy_and_motion": "Sc 100%; stretches Sc–As"}, {"frequency_cm-1": 206, "symmetry": "B1u", "allowed_in": "infrared", "gruneisen_parameter": 1.62, "slope_cm-1_per_GPa": 3.5, "kinetic_energy_and_motion": "S 53%, As 39%"}, {"frequency_cm-1": 234, "symmetry": "B2u", "allowed_in": "infrared", "gruneisen_parameter": 1.37, "slope_cm-1_per_GPa": 3.4, "kinetic_energy_and_motion": "As 65%, Sc 26%; stretches Sc–As"}, {"frequency_cm-1": 238, "symmetry": "B3u", "allowed_in": "infrared", "gruneisen_parameter": 1.39, "slope_cm-1_per_GPa": 3.5, "kinetic_energy_and_motion": "As 62%, Sc 32%; stretches Sc–As"}, {"frequency_cm-1": 248, "symmetry": "B1u", "allowed_in": "infrared", "gruneisen_parameter": 2.49, "slope_cm-1_per_GPa": 6.5, "kinetic_energy_and_motion": "Sc 47%, S 32%, As 21%; stretches Sc–S and Sc–As"}, {"frequency_cm-1": 255, "symmetry": "B2u", "allowed_in": "infrared", "gruneisen_parameter": 2.28, "slope_cm-1_per_GPa": 6.2, "kinetic_energy_and_motion": "Sc 40%, As 35%, S 26%; stretches Sc–As"}, {"frequency_cm-1": 256, "symmetry": "B3u", "allowed_in": "infrared", "gruneisen_parameter": 2.09, "slope_cm-1_per_GPa": 5.7, "kinetic_energy_and_motion": "Sc 47%, As 31%, S 22%; stretches Sc–As"}, {"frequency_cm-1": 260, "symmetry": "B1u", "allowed_in": "infrared", "gruneisen_parameter": 1.96, "slope_cm-1_per_GPa": 5.4, "kinetic_energy_and_motion": "Sc 62%, As 33%; stretches Sc–As"}, {"frequency_cm-1": 264, "symmetry": "B2u", "allowed_in": "infrared", "gruneisen_parameter": 2.1, "slope_cm-1_per_GPa": 5.9, "kinetic_energy_and_motion": "S 44%, Sc 43%; stretches Sc–S and Sc–As"}, {"frequency_cm-1": 265, "symmetry": "B3u", "allowed_in": "infrared", "gruneisen_parameter": 2.12, "slope_cm-1_per_GPa": 6.0, "kinetic_energy_and_motion": "S 54%, Sc 36%; stretches Sc–S and Sc–As"}, {"frequency_cm-1": 268, "symmetry": "Ag", "allowed_in": "Raman", "gruneisen_parameter": 1.21, "slope_cm-1_per_GPa": 3.4, "kinetic_energy_and_motion": "Sc 100%"}, {"frequency_cm-1": 288, "symmetry": "B1g", "allowed_in": "Raman", "gruneisen_parameter": 1.26, "slope_cm-1_per_GPa": 3.8, "kinetic_energy_and_motion": "Sc 100%; stretches Sc–As"}], "bulk_modulus_GPa": 94, "percent_change_of_axes_for_1_percent_of_volume": {"a": 0.34, "b": 0.33, "c": 0.33}}, "structure": {"cell": {"a": 7.663, "b": 10.818, "c": 3.827}, "sites": [["Sc", "4g", 0.2505, 0, 0], ["Sc", "4j", 0, 0.2499, 0.5], ["As", "2c", 0.5, 0, 0.5], ["As", "4e", 0.25, 0.25, 0], ["S", "2d", 0, 0, 0.5]], "relaxed_in": "r²SCAN", "starting_structure": "a calculated one from the Alexandria database"}, "ground_state": {"method": "r²SCAN", "program": "dft", "energy_above_hull_meV_per_atom": 3, "magnetic_order": "none"}, "notes_on_the_results": {"notes": ["If it's really a metal, free electrons largely hide the infrared lines.", "A separate calculation of its harmonic spectrum, by frozen waves, found no imaginary mode at its own wavevectors."]}, "run_times": {"this_property": ["r²SCAN relaxation in a fixed cell, 6 runs (8 atoms, 600 k-points): from 7 s (1 step) to 14 s (3 steps) on 16 vCPUs, summing to 66 s.", "r²SCAN DFPT Γ-point phonons with their ground state, 3 runs (8 atoms, 600 k-points): 7.2 to 9.1 min each on 16 vCPUs (AMD EPYC), summing to 25 min.", "Together these used 6.9 vCPU-hours."]}}